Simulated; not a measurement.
{"material": "amorphous SiO₂/largely crystalline HfO₂ with an oxide layer of 75% Ra and 25% Y", "family": "dipole layers between amorphous silica and largely crystalline hafnia", "design": {"dopant": "Ra", "codopant": "Y", "share": 25}, "added_cations_1e14_per_cm2": {"Ra": 5.44, "Y": 1.81}, "method": "Learned potentials made this structure. NEP89 quenched the two films, and PET-MAD relaxed them, and then, with every mass set to 25 u, melted the middle of the stack at 5000 K, held it at 3200 K for 4.5 ps, cooled it to 1400 K in 9 ps and then to 100 K, and relaxed it. r²SCAN at 500 eV (PAW, Γ point, dipole correction) then relaxed it for up to 12 steps, towards 0.12 eV/Å. Atoms tagged 0 stayed where the potentials put them, and those tagged 2 moved as one body. The undoped stacks' and crystalline oxides' values were calculated beforehand in the DFT code, with the same PAW files. A threshold shift is the vacuum step of a blank, which is the same stack with a layer of HfO₂, less this stack's.", "check_against_measurements": "This method missed its check: for six elements, differences between mean shifts were 0.32 V off, where 0.25 was allowed and predicting no change gives 0.44. That supports a large change's direction, and not its size. The other quantities are unchecked. No measured shift was compared for Ra. Measured with Y alone, in other stacks: −0.14 V for 0.1 nm of its oxide, and −0.22 V for 0.7 nm (Zheng et al., IEEE Transactions on Electron Devices, 2022).", "limits": "There is no silicon channel, gate metal or fixed charge, and the layer was put at the interface by hand. The potentials have no explicit long-range electrostatics. PET-MAD's energies favour large dipoles more than r²SCAN's do, so it probably exaggerates differences between layers. The slab's free faces can set its gap. The melt's height is fixed by an assumed volume for each oxide, which the added thickness mostly repeats.", "note": "This is one small glass. Its step scatters from glass to glass by 0.6 to 1.2 V, depending on the layer, so only the mean of many is a prediction. A state's shares are as the DFT code divides it among the atoms, and another division would give other shares.", "zero_of_the_shifts": "The blank only adds HfO₂ to HfO₂, which should shift nothing, yet its vacuum step lies 0.26 ± 0.05 V from that of the stack with no layer, for an unknown cause. So the zero of these shifts is unsure by about that much, and those from the blank were mostly more negative than the measured ones.", "threshold_shift_of_all_cells_V": {"mean": -0.952, "standard_error": 0.089, "cells": 128, "mean_from_the_stack_with_no_layer": -0.687}, "r2SCAN": {"vacuum_step_hafnia_less_silica_eV": -0.954, "slab_gap_eV": 3.87, "highest_filled_state_shares": {"O": 0.94, "Si": 0.01, "Hf": 0.0, "Ra": 0.04, "Y": 0.01}, "lowest_empty_state_shares": {"O": 0.59, "Si": 0.04, "Hf": 0.13, "Ra": 0.23, "Y": 0.01}, "threshold_shift_V": -0.539, "largest_force_left_eV_per_angstrom": 0.113, "dopants": {"Ra": {"effective_coordination_number": 5.49, "oxygen_bond_angstrom": 2.766, "share_of_its_oxygens_on_Si": 0.5, "share_of_its_oxygens_on_Hf": 0.5}, "Y": {"effective_coordination_number": 5.75, "oxygen_bond_angstrom": 2.274, "share_of_its_oxygens_on_Si": 0.09, "share_of_its_oxygens_on_Hf": 0.82}}, "Si_O_Si_bridges": 44, "oxygens_on_one_Si": 8, "O_O_bonds": 0}, "HSE06_on_that_structure": {"vacuum_step_hafnia_less_silica_eV": -1.075, "slab_gap_eV": 4.847}, "structure_from_the_learned_potentials": {"cell_angstrom": [10.5, 10.5, 30.0], "elements": "O Si Si O O Si Si O O Si O O Si O O O O O Si O O O O O O O O O Si O O Si O O O Si Si O O O Si O O O Si O O Si O O Si Si Si O Si O O O O Si O O Si Si Si O Si Si O O O O Hf Hf O Hf Hf O O O Hf Hf O O O O O O O O O O Hf O O O Hf Hf Hf O O O O O O Hf O Hf O O O O O O O O O Hf Hf Hf O O O Hf O O O Hf O O Hf Hf Hf O O Hf O O Hf O O Hf O Hf O O O O O Ra Ra Ra Ra O Ra O Y O Y O Ra", "tags": "10001011111010010011000010101010111011110000100001011100011010100010011012111211221212221212222112122111222112121122222121111112121121222211112211111111111111111", "positions_angstrom": [[10.051, 0.138, 9.931], [2.773, 7.508, 6.132], [5.548, 6.995, 6.936], [3.584, 1.217, 7.878], [2.375, 2.914, 12.25], [3.217, 6.475, 8.643], [10.325, 5.326, 10.683], [3.083, 5.306, 12.507], [3.769, 9.682, 9.457], [4.273, 9.909, 12.697], [8.297, 2.538, 9.16], [2.497, 7.604, 7.732], [5.738, 5.629, 15.783], [8.548, 8.969, 5.974], [0.393, 4.509, 6.711], [0.572, 0.839, 12.24], [6.854, 7.806, 7.448], [10.115, 5.268, 9.074], [3.746, 0.82, 9.391], [6.963, 8.23, 11.352], [9.142, 8.653, 8.545], [6.147, 5.694, 6.175], [2.276, 0.732, 5.745], [8.913, 0.657, 7.512], [1.261, 4.53, 10.721], [10.33, 0.14, 5.367], [4.193, 5.879, 15.307], [8.212, 4.478, 7.418], [9.622, 0.641, 11.406], [4.796, 1.503, 5.595], [9.004, 4.442, 11.151], [2.027, 4.667, 6.665], [3.114, 7.054, 10.143], [1.185, 8.731, 9.955], [4.946, 1.832, 9.835], [0.05, 9.358, 8.965], [5.281, 3.42, 9.602], [4.624, 9.072, 13.964], [5.601, 10.415, 11.839], [3.178, 0.657, 12.925], [6.69, 4.342, 6.876], [7.545, 0.778, 5.251], [4.416, 7.71, 5.98], [2.776, 3.269, 6.255], [7.027, 9.802, 11.203], [5.593, 3.934, 8.018], [2.401, 5.958, 5.697], [9.656, 5.201, 7.527], [9.346, 6.672, 6.916], [8.761, 2.007, 11.568], [8.824, 0.057, 5.98], [2.713, 4.286, 11.361], [2.113, 1.368, 11.902], [2.45, 1.142, 10.347], [1.202, 10.078, 6.072], [2.55, 5.073, 8.153], [4.798, 6.534, 8.297], [10.32, 6.578, 11.642], [3.974, 4.172, 10.282], [6.364, 1.635, 6.008], [6.563, 3.681, 10.621], [6.475, 1.238, 7.59], [8.142, 3.195, 10.635], [3.366, 1.736, 6.362], [7.773, 1.135, 8.574], [0.888, 9.844, 7.663], [2.772, 8.658, 10.285], [8.456, 7.984, 7.24], [6.737, 3.186, 5.763], [3.208, 8.942, 11.816], [7.297, 0.12, 9.791], [1.851, 8.677, 5.479], [4.862, 3.348, 20.636], [4.688, 2.156, 24.323], [4.618, 9.551, 18.945], [8.2, 3.17, 20.63], [1.322, 7.955, 20.703], [2.937, 1.008, 24.747], [1.061, 9.088, 18.948], [6.474, 2.104, 20.766], [2.935, 10.073, 23.22], [6.441, 10.072, 23.218], [0.338, 3.83, 18.64], [4.688, 3.409, 22.741], [3.264, 7.307, 20.472], [6.44, 8.699, 24.688], [9.938, 8.698, 24.699], [8.199, 8.661, 22.736], [0.167, 6.687, 17.52], [2.936, 6.26, 24.748], [8.52, 9.658, 18.923], [4.688, 0.684, 22.932], [9.936, 4.818, 23.224], [8.188, 5.937, 22.928], [6.439, 1.007, 24.746], [4.286, 1.755, 19.41], [8.213, 8.445, 20.568], [4.688, 7.406, 24.32], [6.623, 5.77, 19.042], [1.18, 8.66, 22.736], [8.19, 3.411, 22.739], [9.87, 9.811, 21.106], [8.386, 7.137, 18.703], [6.489, 4.658, 21.036], [1.187, 0.688, 22.931], [2.935, 4.82, 23.226], [4.687, 5.934, 22.933], [1.043, 3.468, 20.611], [9.968, 2.124, 20.995], [6.44, 3.448, 24.694], [2.801, 1.015, 17.221], [8.19, 0.687, 22.928], [0.588, 2.485, 15.566], [6.244, 1.385, 17.209], [1.187, 3.409, 22.744], [2.934, 8.7, 24.688], [6.438, 6.259, 24.747], [8.19, 2.154, 24.322], [6.438, 4.821, 23.223], [9.834, 8.488, 17.661], [4.689, 8.659, 22.736], [2.67, 3.799, 16.966], [2.912, 9.843, 21.026], [10.016, 0.654, 19.58], [1.287, 6.019, 19.913], [1.494, 1.644, 19.586], [9.86, 7.276, 20.715], [8.19, 7.406, 24.319], [8.177, 4.488, 18.947], [9.934, 3.446, 24.698], [9.928, 5.752, 19.206], [2.981, 0.253, 19.147], [1.184, 7.407, 24.321], [2.952, 4.065, 20.999], [9.935, 6.255, 24.748], [9.938, 10.068, 23.222], [9.938, 1.003, 24.749], [1.186, 5.935, 22.932], [4.758, 8.541, 20.684], [9.846, 4.61, 21.067], [5.059, 4.368, 18.876], [1.243, 2.423, 17.407], [2.938, 3.449, 24.699], [1.187, 2.154, 24.326], [6.824, 6.154, 14.692], [9.828, 8.834, 15.787], [5.928, 6.36, 17.275], [10.482, 0.705, 17.574], [6.531, 9.752, 21.067], [8.741, 7.575, 13.418], [5.139, 6.735, 12.671], [8.271, 2.7, 16.514], [1.365, 10.384, 15.147], [8.523, 10.099, 12.06], [3.04, 6.263, 17.95], [5.969, 4.022, 16.08], [6.494, 0.569, 19.159], [8.397, 1.783, 19.087], [4.614, 2.746, 17.26], [6.356, 7.312, 20.315], [1.808, 4.735, 14.632]]}, "structure_after_r2SCAN": {"cell_angstrom": [10.5, 10.5, 30.0], "elements": "O Si Si O O Si Si O O Si O O Si O O O O O Si O O O O O O O O O Si O O Si O O O Si Si O O O Si O O O Si O O Si O O Si Si Si O Si O O O O Si O O Si Si Si O Si Si O O O O Hf Hf O Hf Hf O O O Hf Hf O O O O O O O O O O Hf O O O Hf Hf Hf O O O O O O Hf O Hf O O O O O O O O O Hf Hf Hf O O O Hf O O O Hf O O Hf Hf Hf O O Hf O O Hf O O Hf O Hf O O O O O Ra Ra Ra Ra O Ra O Y O Y O Ra", "tags": "10001011111010010011000010101010111011110000100001011100011010100010011012111211221212221212222112122111222112121122222121111112121121222211112211111111111111111", "positions_angstrom": [[10.077, 0.152, 9.903], [2.773, 7.508, 6.132], [5.548, 6.995, 6.936], [3.584, 1.217, 7.878], [2.438, 2.894, 12.28], [3.217, 6.475, 8.643], [10.398, 5.269, 10.666], [3.06, 5.334, 12.509], [3.783, 9.674, 9.45], [4.382, 9.852, 12.624], [8.31, 2.529, 9.16], [2.497, 7.604, 7.732], [6.444, 5.001, 15.52], [8.548, 8.969, 5.974], [0.393, 4.509, 6.711], [0.637, 0.803, 12.219], [6.854, 7.806, 7.448], [10.115, 5.268, 9.074], [3.754, 0.812, 9.39], [7.039, 8.163, 11.274], [9.142, 8.653, 8.545], [6.147, 5.694, 6.175], [2.276, 0.732, 5.745], [8.913, 0.657, 7.512], [1.296, 4.408, 10.657], [10.33, 0.14, 5.367], [4.863, 5.32, 15.206], [8.212, 4.478, 7.418], [9.683, 0.628, 11.401], [4.796, 1.503, 5.595], [9.045, 4.428, 11.125], [2.027, 4.667, 6.665], [3.109, 7.032, 10.135], [1.208, 8.746, 9.948], [4.969, 1.814, 9.826], [0.05, 9.358, 8.965], [5.291, 3.41, 9.619], [4.63, 9.071, 13.961], [5.721, 10.356, 11.827], [3.312, 0.626, 12.826], [6.69, 4.342, 6.876], [7.545, 0.778, 5.251], [4.416, 7.71, 5.98], [2.776, 3.269, 6.255], [7.132, 9.729, 11.17], [5.593, 3.934, 8.018], [2.401, 5.958, 5.697], [9.656, 5.201, 7.527], [9.346, 6.672, 6.916], [8.816, 1.996, 11.567], [8.824, 0.057, 5.98], [2.721, 4.28, 11.392], [2.173, 1.354, 11.904], [2.463, 1.158, 10.328], [1.202, 10.078, 6.072], [2.55, 5.073, 8.153], [4.798, 6.534, 8.297], [10.477, 6.545, 11.566], [4.0, 4.162, 10.307], [6.364, 1.635, 6.008], [6.588, 3.655, 10.623], [6.475, 1.238, 7.59], [8.173, 3.182, 10.643], [3.366, 1.736, 6.362], [7.773, 1.135, 8.574], [0.888, 9.844, 7.663], [2.794, 8.635, 10.285], [8.456, 7.984, 7.24], [6.737, 3.186, 5.763], [3.295, 8.879, 11.799], [7.34, 0.096, 9.768], [1.851, 8.677, 5.479], [5.771, 2.625, 20.408], [5.612, 1.42, 24.122], [5.494, 8.828, 18.729], [9.105, 2.474, 20.407], [2.279, 7.165, 20.53], [3.86, 0.272, 24.546], [2.131, 8.275, 18.799], [7.386, 1.39, 20.572], [3.858, 9.338, 23.018], [7.364, 9.336, 23.016], [1.157, 3.086, 18.458], [5.611, 2.673, 22.54], [4.207, 6.536, 20.36], [7.363, 7.964, 24.486], [10.862, 7.962, 24.498], [9.122, 7.925, 22.535], [1.126, 5.984, 17.344], [3.859, 5.524, 24.547], [9.404, 8.943, 18.76], [5.611, -0.051, 22.731], [10.859, 4.083, 23.022], [9.111, 5.201, 22.727], [7.362, 0.271, 24.545], [5.18, 1.026, 19.22], [9.105, 7.72, 20.366], [5.611, 6.671, 24.118], [7.518, 5.072, 18.796], [2.103, 7.925, 22.535], [9.114, 2.675, 22.538], [10.754, 9.11, 20.918], [9.287, 6.422, 18.487], [7.406, 3.943, 20.829], [2.11, -0.048, 22.729], [3.858, 4.084, 23.025], [5.61, 5.198, 22.732], [1.962, 2.816, 20.4], [10.871, 1.452, 20.814], [7.363, 2.713, 24.493], [3.675, 0.312, 17.038], [9.113, -0.048, 22.726], [1.272, 1.896, 15.514], [7.1, 0.712, 17.019], [2.11, 2.674, 22.542], [3.857, 7.964, 24.486], [7.361, 5.523, 24.545], [9.113, 1.419, 24.12], [7.361, 4.085, 23.022], [10.763, 7.817, 17.524], [5.612, 7.923, 22.535], [3.499, 3.083, 16.868], [3.867, 9.122, 20.852], [10.89, -0.026, 19.425], [2.194, 5.168, 19.773], [2.401, 0.956, 19.427], [10.794, 6.584, 20.452], [9.113, 6.671, 24.118], [9.067, 3.798, 18.716], [10.857, 2.711, 24.496], [10.839, 5.028, 18.979], [3.843, -0.482, 18.92], [2.108, 6.672, 24.119], [3.884, 3.326, 20.838], [10.858, 5.519, 24.547], [10.861, 9.333, 23.02], [10.861, 0.268, 24.547], [2.109, 5.2, 22.731], [5.651, 7.85, 20.48], [10.718, 3.919, 20.879], [5.982, 3.641, 18.655], [2.112, 1.715, 17.25], [3.861, 2.714, 24.498], [2.11, 1.418, 24.124], [7.357, 5.671, 14.37], [10.576, 8.078, 15.665], [6.804, 5.65, 17.036], [11.436, -0.188, 17.459], [7.433, 9.029, 20.872], [9.0, 7.473, 13.396], [5.339, 6.53, 12.673], [9.081, 2.096, 16.285], [2.102, 9.7, 14.985], [8.596, 10.067, 12.03], [3.989, 5.609, 17.815], [6.679, 3.385, 15.731], [7.363, -0.126, 18.934], [9.294, 1.078, 18.883], [5.452, 2.051, 17.006], [7.242, 6.606, 20.081], [2.295, 4.357, 14.794]]}, "run_times": ["melt and quench of 2 cells with the learned potential PET-MAD, 64 runs (161 atoms): 4,298 to 8,013 s each on 4 vCPUs (AMD EPYC).", "r²SCAN relaxation, 128 runs (161 atoms): 317 to 2,439 s each on 16 vCPUs (AMD EPYC, Intel Xeon).", "HSE06 single point, 4 runs (161 atoms): 705 to 939 s each on 16 vCPUs (AMD EPYC, Intel Xeon)."]}